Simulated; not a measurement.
{"formula": "Na5AuSe12", "space_group": "P2_1", "property": "Bader charges", "method": {"name": "r²SCAN+rVV10, with Bader's analysis of the density", "program": "our DFT code", "known_error": "In our tests on over 100 crystals, our DFT code's and VASP's mean charges of an element differed by 0.01 e in the median, and by about 0.3 e at most, in perchlorates, where our DFT code's match a calculation with all the electrons."}, "notes": ["Sites are numbered by element in the order of the structure's list, and are given only where an element's atoms differ by 0.05 e or more.", "A Bader charge is not an oxidation state: in a salt it's usually smaller, and in an alloy it also counts how the atoms share the space.", "Our own script averages the atoms' charges, and gives any maximum of the density on a bond between two like atoms of a non-metal or metalloid to those atoms.", "The values leave out spin–orbit coupling."], "caution": "The crystal's structure or ground state is in some doubt; see the notes after the results.", "structure": {"cell": {"a": 7.142, "b": 16.556, "c": 8.281, "beta": 107.22}, "sites": [["Na", "2a", 0.1224, 0, 0.0967], ["Na", "2a", 0.23, 0.1955, 0.0148], ["Na", "2a", 0.208, 0.7749, 0.3477], ["Na", "2a", 0.2852, 0.5548, 0.5776], ["Na", "2a", 0.3408, 0.3722, 0.2902], ["Au", "2a", 0.2114, 0.7847, 0.8427], ["Se", "2a", 0.003, 0.849, 0.573], ["Se", "2a", 0.0377, 0.6514, 0.7547], ["Se", "2a", 0.0464, 0.5919, 0.227], ["Se", "2a", 0.0933, 0.3553, 0.9405], ["Se", "2a", 0.1516, 0.9759, 0.5502], ["Se", "2a", 0.2323, 0.1793, 0.4845], ["Se", "2a", 0.3152, 0.5872, 0.1163], ["Se", "2a", 0.3548, 0.3891, 0.8313], ["Se", "2a", 0.3915, 0.943, 0.415], ["Se", "2a", 0.3896, 0.9167, 0.9182], ["Se", "2a", 0.4245, 0.7221, 0.1118], ["Se", "2a", 0.4856, 0.2028, 0.36]], "relaxed_in": "r²SCAN+rVV10", "starting_structure": "a measured one from the Crystallography Open Database"}, "values": {"mean_charges_e": {"Na": 0.85, "Au": 0.11, "Se": -0.36}, "charges_of_unlike_sites_e": {"Se1": -0.31, "Se2": -0.35, "Se3": -0.69, "Se4": -0.72, "Se5": -0.07, "Se6": -0.05, "Se7": -0.11, "Se8": -0.1, "Se9": -0.73, "Se10": -0.25, "Se11": -0.28, "Se12": -0.71}, "mean_basin_volumes_Å3": {"Na": 10.2, "Au": 22.8, "Se": 32.8}}, "ground_state": {"method": "r²SCAN+rVV10", "program": "our DFT code", "energy_above_hull_meV_per_atom": 0, "magnetic_order": "none"}, "notes_on_the_results": {"notes": ["The remaining notes are on the crystal's structure and ground state.", "At its size, the gap in r²SCAN+rVV10 is typically 20 to 40% too narrow, by our tests, and can be under half the real one."]}, "run_times": {"this_property": ["Our DFT code, r²SCAN+rVV10 single point with Bader charges (36 atoms, 48 k-points): 78 s on 16 vCPUs (AMD EPYC)."]}}